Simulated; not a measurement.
{"formula": "Ru2GeAs", "space_group": "Pmc2_1", "property": "orbital make-up of the electronic states", "method": {"name": "r²SCAN, with Löwdin's projections of the states", "program": "our DFT code", "known_error": "In our tests on 61 crystals, our DFT code and VASP agreed within 0.05 eV on a centre and 1 point on a share nine times in ten, but another choice of orbitals often changes a share by 10 to 60% of itself, and typically moves a centre by 0.1 eV, or by 0.3 for an early metal's d and 0.7 for a metal's p."}, "notes": ["Our DFT code projects the states on free atoms' orbitals, made orthogonal by Löwdin's method, and our own script averages over energy, so counts and shares are approximate.", "A shell's centre is the mean energy of the middle 80% of its filled states, over all its element's atoms, and its marks are the means around their 10% and 90% points. Its count includes its share of the bonds, so a formally empty shell has one too.", "Energies are from the Fermi level, and states are counted down to −12 eV, or −17 for Ge 4s, Ge 4p, As 4s and As 4p. A shell may have gaps between its marks, so its centre is a mean and needn't be a level. Weight in a distant band can pull a mark far out, and the centre too.", "Densities of states are of both spins, and are converged to about 5%, except beside narrow peaks and in dips. Those at the Fermi level are averaged over about 0.1 eV, so beside a steep edge they take in its tail.", "The rest of the states lies in shells that aren't named, such as most elements' outer s, or in no orbital, as between the atoms. Most metals' empty p shells aren't projected on, so their neighbours' counts and shares take in part of that weight."], "structure": {"cell": {"a": 3.116, "b": 6.486, "c": 5.867}, "sites": [["Ru", "2a", 0, 0.0459, 0], ["Ru", "2b", 0.5, 0.4544, 0.0062], ["Ge", "2a", 0, 0.3099, 0.3036], ["As", "2b", 0.5, 0.1938, 0.6954]], "relaxed_in": "r²SCAN", "starting_structure": "a calculated one from the Open Quantum Materials Database"}, "values": {"filled_shells": {"Ru 4d": {"electrons_per_atom": 7.4, "centre_eV": -2.55, "lower_mark_eV": -5.4, "upper_mark_eV": -0.6}, "Ge 4s": {"electrons_per_atom": 1.3, "centre_eV": -9.16, "lower_mark_eV": -10.9, "upper_mark_eV": -4.5}, "Ge 4p": {"electrons_per_atom": 2.6, "centre_eV": -3.88, "lower_mark_eV": -7.7, "upper_mark_eV": -1.3}, "As 4s": {"electrons_per_atom": 1.5, "centre_eV": -12.16, "lower_mark_eV": -13.5, "upper_mark_eV": -7.4}, "As 4p": {"electrons_per_atom": 3.3, "centre_eV": -4.69, "lower_mark_eV": -7.3, "upper_mark_eV": -2.0}}, "states_at_the_fermi_level_per_eV_per_atom": 0.36, "mean_states_per_eV_per_atom_in_ranges_from_the_fermi_level": {"−1.5 to 0 eV": 0.84, "−0.3 to 0 eV": 0.51, "0 to 0.3 eV": 0.31, "0 to 1.5 eV": 0.41}, "shares_at_the_fermi_level_percent": {"Ru 4d": 75, "As 4p": 10, "Ge 4p": 9, "As 4s": 2, "Ge 4s": 2, "the rest": 3}, "states_at_the_fermi_level_per_eV_per_atom_of_its_element": {"Ru 4d": 0.54, "Ge 4s": 0.022, "Ge 4p": 0.13, "As 4s": 0.024, "As 4p": 0.14}}, "ground_state": {"method": "r²SCAN", "program": "our DFT code", "energy_above_hull_meV_per_atom": 18, "magnetic_order": "none"}, "notes_on_the_results": {"notes": ["Within 1.5 eV of the Fermi level the density of states, per eV and atom and averaged over about 0.1 eV, is highest (1.23) at −0.70 eV. It stays above half of that from −1.43 to −0.23 eV. Within 1.5 eV of the Fermi level it is lowest (0.30) at +0.25 eV."]}, "run_times": {"this_property": ["Our DFT code, r²SCAN single point with density of states (8 atoms, 396 k-points, 2,310-point k-mesh for the density of states): 46 s on 16 vCPUs (AMD EPYC)."]}}